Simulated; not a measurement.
{"formula": "PbNp(PO4)2", "space_group": "R-3", "property": "band gap", "method": {"name": "HSE06, without phonons or spin–orbit coupling", "program": "dft", "known_error": "We have no test on such magnets, and in our tests on four magnetic dioxides of actinides HSE06 missed the measured gap by 0.3 eV on average."}, "notes": ["The least direct gap is taken within one spin.", "Spin–orbit coupling, which is left out, splits a partly filled f shell, and may change this gap markedly.", "Coordinates of k are in the reciprocal axes of the conventional cell.", "The remaining notes are on the crystal's structure and ground state.", "A partly filled 5f shell has several states in r²SCAN, and a calculation can end in one that is up to 0.1 eV per atom above the lowest, with another gap and another ranking of the magnetic orders.", "The ground state's moments on neptunium are the spins alone, without the orbital moments that spin–orbit coupling brings. The real moments on neptunium, and their order, may be quite different, or they may vanish.", "r²SCAN puts the filled 5f levels of neptunium too high and the empty ones too low, so the real gap may be much wider than r²SCAN's, as it was by 1.5 to 2 eV in our tests of three dioxides.", "r²SCAN can choose the wrong magnetic order, or give one to a crystal that really has none."], "caution": "Some of these results are doubtful; see the notes after them.", "values": {"band_gap_eV": 3.99, "gap_type": "indirect", "valence_top_at": "zone-boundary point k = (0.5, 0, 0.5)", "conduction_bottom_at": "Γ", "least_direct_gap_eV": 4.02, "least_direct_gap_at": "zone-boundary point k = (0.5, 0, 0.5)", "band_gap_with_spin_orbit_eV": null}, "structure": {"cell": {"a": 4.964, "c": 22.294}, "sites": [["Pb", "3a", 0, 0, 0], ["Np", "3b", 0, 0, 0.5], ["P", "6c", 0, 0, 0.2527], ["O", "6c", 0, 0, 0.3204], ["O", "18f", -0.008, 0.2883, 0.2281]], "relaxed_in": "r²SCAN", "starting_structure": "a calculated one from the Alexandria database"}, "ground_state": {"method": "r²SCAN", "program": "dft", "energy_above_hull_meV_per_atom": 18, "band_gap_eV": 1.87, "band_gap_with_spin_orbit_eV": 1.79, "magnetic_order": "ferromagnetic", "kind_of_order_is_decided_in_this_method": false}, "notes_on_the_results": {"notes": ["Both edges belong to the majority spin.", "HSE06's state is the lower of two that were found with the d or f orbitals filled differently, by 94 meV per atom.", "HSE06 with spin–orbit coupling isn't set up here for magnets. The change that the coupling makes in r²SCAN would leave a gap of 3.90 eV, but what it does to this partly filled shell there needn't hold in HSE06.", "The remaining notes are on the crystal's structure and ground state.", "The magnetic order is undecided, since the lowest states are too close to rank with confidence.", "The gap depends on the order: in r²SCAN and on the same k-points, another state, with opposed spins and no net moment, has a gap that is 0.07 eV wider."]}, "run_times": {"this_property": ["HSE06 single point with band energies, 2 runs (12 atoms, 49 k-points, bands at 4 k-points, spin-polarised): 86 s to 1.8 min each on 16 vCPUs (Intel Xeon).", "PBEsol+U single point, 6 runs (12 atoms, 25 k-points, spin-polarised): 8 to 90 s each on 4 vCPUs (Intel Xeon), summing to 5.0 min.", "PBEsol+U search for the lowest filling of the orbitals (12 atoms, 25 k-points, spin-polarised, light settings): 3.6 min on 4 vCPUs (Intel Xeon).", "PBEsol+U single point, with its SCF unconverged (12 atoms, 25 k-points, spin-polarised): 67 s on 4 vCPUs (Intel Xeon).", "Together these used 90 vCPU-minutes."]}}